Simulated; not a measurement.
{"film": "phosphosilicate glass with one P to eight Si", "gas": "CH₃OH", "bond": "P–O", "reaction": "P–O + CH₃OH → P–OCH₃ + H–O", "method": "Plane-wave PAW DFT in VASP 6.6.1, at Γ, in fixed periodic cells with one molecule and no spin. The learned potential PET-MAD, with D3(BJ), proposed paths from each bond's roomiest sides, chose the bonds that DFT repeats, and chose the optimiser's steps. r²SCAN+rVV10 converged every minimum and saddle on its own forces at 400 eV, and relaxed down both sides of each saddle. Vibrations, and the energies that an outcome or a doubt quotes, are also at those settings. The other energies are single points at those structures, at 600 eV and with harder PAW datasets for most non-metals, in r²SCAN+rVV10, r²SCAN, rev-vdW-DF2 and PBE0-D3(BJ), of which the last three may prefer other structures. The top and the products were also tried as a triplet and with opposed spins, in r²SCAN+rVV10.", "cells": "The film is modelled by 5 periodic cells, with no surface, which were chosen from 12 for a low energy and a wide gap. Each was built from chosen groups, with no dangling bond, by Wooten, Winer and Weaire's bond switching on our own rough springs, at a chosen 2.2 g/cm³, so its chemistry is assumed, and a deposited film has more defects. The learned potential PET-MAD-S 1.6 then relaxed each, with or without a brief anneal, and kept whichever of 50 or more local disturbances lowered it, and r²SCAN+rVV10 relaxed it to zero stress. This record uses 3 of them, with their atoms relaxed again in VASP.", "atoms_in_a_cell": {"Si": 32, "P": 4, "O": 74}, "check_against_measurements": "These reactions missed our check against the literature, which is thin, and covers only H₂O and H₂ at Si–O, Ge–O, Si–Si and Si–N. With zero-point energies, r²SCAN+rVV10's lowest energies of reaction were 0.5 to 1.6 eV under four measured enthalpies, in silica, a sodium silicate and amorphous silicon, with one sign right. That mean error of 1.1 eV, or 530% of their size, misses both our first mark of 35% and the looser 0.3 eV that replaced it. Looking afterwards, we found each measured value between our lowest and typical ones, so these quickly made cells' most strained bonds are probably weaker than those that such measurements see. Only two of three measured orders were right, as H₂ came out harder to free from silicon than from its nitride. Two barriers met their mark of 25% on average, which says little: H₂'s release from silicon was 36% too high, and SiO₂'s typical barrier for H₂O matched a value that a model only extrapolates from the growth of cracks.", "known_errors": "In 14 such reactions of small molecules, all four functionals put the top too low against CCSD(T), by 0.16 to 0.23 eV on average (12 to 18%). So their agreement doesn't bound the error, and a rate may be 10³ to 10⁴ times too high at 25 °C, though tunnelling would raise the true one. Their energies of reaction were 0.03 to 0.05 eV off (4 to 8%). At 26 bonds in films, none of them a sulphide or selenide, our second DFT code agreed in r²SCAN+rVV10 to about 0.01 eV (1 to 2%). So did a 2×2×2 mesh, but for In₂O₃ and silicon's Si–Si, where it was 0.05 to 0.08 eV higher (3 to 13%). The search can miss the molecule's lowest pose near a bond, which leaves a barrier too low. The rest is by the learned potential. In a cell twice as wide, tops moved by 0.05 eV on average (3%) and products by 0.08 eV (13%), mostly down. The choice of random bonds leaves a typical value unsure by about 0.2 eV (11% of a top, and 27% of an energy of reaction), and a lowest value depends on these cells' few most strained bonds. In eight cases of silicon's compounds with no metal, a search with twice the effort moved no lowest or median top or energy of reaction by over 0.07 eV (7% of their mean size).", "definitions": "The molecule H–Y splits across one of the film's bonds M–X, to give M–Y and X–H. Here M is P, X is O, and Y is the molecule's O. Paths on which the molecule first adds to M's P=O, whose O then passes H to X, were searched too. Energies over the free gas include the strain of making room in a cell of fixed volume, which a surface would spare, and which can outweigh the bonds' own energies in a dense film or for a large molecule. The molecule reacts alone, inside the film. A second molecule, a surface, a charge or a radical can lower the barrier greatly. Other reactions, as where H goes to an atom that isn't bonded to M, weren't searched, and may be easier or end lower. These products too may lie lower once they have moved further apart. The top is the path's highest saddle, and the barrier counts from the lowest minimum found before it, which is usually the intact molecule near the bond or bound to M. Its way through the film to that minimum isn't included, and may be the slower step. The potential also proposed other forms of the molecule and of the products near the path's two ends, and the ways between those and the path weren't followed. The energy of reaction is that of the products' lowest form found. Where the film relaxed lower once the gas was taken away, energies count from that. Rates are for one bond, by harmonic transition-state theory, with no tunnelling or back reaction. Only the molecule, M, X and X's own H vibrate, none more softly than 60 cm⁻¹. A prefactor goes with the barrier as given, and so holds the zero-point term. The rate at 1 bar is the rate once there times the chance that a molecule is there, in equilibrium with an ideal gas, and free energies have each gas at 1 bar. The film needn't last at these temperatures.", "search": "The cells have 36 such bonds. The potential searched 24 at random, and 12 more whose tops or products were their cell's lowest in a quicker look at the rest. At the random ones it found a saddle at 24. Those counts aren't DFT's. At each bond with a barrier the potential then tried eight more poses of the intact molecule, and any in which the film had moved far or settled was passed over. DFT relaxed the lowest if it looked likely to add at least 0.08 eV and a tenth to the barrier, beyond any lasting change of the film at the path's start. The potential also tried these bonds' products with Y and P's terminal O exchanged, and DFT relaxed any clearly lower form. Where like gases had a path by way of P=O at a bond, their saddles were tried there too, and the run times include those gases' searches. A bond's products may be those of another path there, with Y on another side of P.", "summary_eV": {"the lowest top over the free gas": {"r²SCAN+rVV10": 0.6, "r²SCAN": 0.98, "rev-vdW-DF2": 0.66, "PBE0-D3(BJ)": 0.72, "note": "The path's stretches weren't all joined by saddles' own descents, so it may have a further hump."}, "the barrier at the bond with the lowest top": {"r²SCAN+rVV10": 1.18, "r²SCAN": 1.19, "rev-vdW-DF2": 1.15, "PBE0-D3(BJ)": 1.19, "note": "The path's stretches weren't all joined by saddles' own descents, so it may have a further hump."}, "the lowest energy of reaction": {"r²SCAN+rVV10": -0.93, "r²SCAN": -0.51, "rev-vdW-DF2": -0.74, "PBE0-D3(BJ)": -0.81}, "a typical top over the free gas": {"r²SCAN+rVV10": 1.28, "r²SCAN": 1.7, "rev-vdW-DF2": 1.35, "PBE0-D3(BJ)": 1.44, "note": "It's over 3 bonds. A doubt at one of them: The path's stretches weren't all joined by saddles' own descents, so it may have a further hump. A doubt at one of them: The path's stretches weren't all joined by saddles' own descents, so it may have a further hump. A doubt at one of them: The path's stretches weren't all joined by saddles' own descents, so it may have a further hump."}, "a typical energy of reaction": {"r²SCAN+rVV10": -0.07, "r²SCAN": 0.34, "rev-vdW-DF2": 0.09, "PBE0-D3(BJ)": 0.06, "note": "It's over 3 bonds."}}, "methods_agree_on": {"the sign of the lowest energy of reaction": true, "the sign of a typical energy of reaction": false, "the order of the bonds' tops": true, "the order of their energies of reaction": true}, "bonds": [{"cell": 1, "atoms_M_and_X": [34, 86], "chosen_for": "being typical", "outcome": "The path has 2 saddles. On the way H rests on another atom than X. The barrier counts from another minimum of the molecule's, which lies 0.20 eV under the path's start. The molecule rests on another atom than M, and the barrier includes its move from there, where it may split more easily. The products' lowest form is 0.77 eV under the path's own end.", "over_the_free_gas_and_the_bare_film_eV": {"top": {"r²SCAN+rVV10": 1.23, "r²SCAN": 1.66, "rev-vdW-DF2": 1.29, "PBE0-D3(BJ)": 1.4}, "products": {"r²SCAN+rVV10": -0.24, "r²SCAN": 0.18, "rev-vdW-DF2": -0.07, "PBE0-D3(BJ)": -0.1}}, "r²SCAN+rVV10": {"zero-point_energies_to_add_eV": {"before the top": 0.12, "top": 0.02, "products": 0.09}, "top's_imaginary_wavenumber_with_the_rest_of_the_film_held_per_cm": 55, "each_step's_start,_saddle_and_end_over_the_path's_start,_at_the_search's_settings,_eV": [[0.0, 0.96, 0.06], [0.33, 1.04, 0.35]], "bare_film": {"X's_neighbours_Å": "P 1.55, Si 1.63", "angles_at_X_from_M_degrees": [147], "distances_Å": {"M–X": 1.55}, "Bader_charges": {"M": 3.77, "X": -1.6}, "gap_at_Γ_eV": {"r²SCAN+rVV10": 5.77, "PBE0-D3(BJ)": 7.79}}, "before the top": {"distances_Å": {"M–X": 1.55, "M–Y": 4.26, "Y–H": 0.98, "X–H": 4.47}, "Bader_charges": {"M": 3.77, "X": -1.6, "Y": -1.3, "H": 0.66}, "Y's_neighbours_Å": "H 0.98, C 1.45, Si 1.93", "other_bonds_changed": {"made": {"Si–O(Y)": 1}}, "gap_at_Γ_eV": {"r²SCAN+rVV10": 5.62, "PBE0-D3(BJ)": 7.65}}, "top": {"distances_Å": {"M–X": 2.24, "M–Y": 1.54, "Y–H": 2.86, "X–H": 1.47}, "Bader_charges": {"M": 3.76, "X": -1.51, "Y": -1.35, "H": 0.67}, "other_bonds_changed": {"made": {"O–H(H)": 1}}, "gap_at_Γ_eV": {"r²SCAN+rVV10": 5.1, "PBE0-D3(BJ)": 7.11}}, "products": {"distances_Å": {"M–X": 3.36, "M–Y": 1.57, "Y–H": 1.71, "X–H": 0.97}, "Bader_charges": {"M": 3.75, "X": -1.49, "Y": -1.36, "H": 0.68}, "Y's_neighbours_Å": "C 1.45, P 1.57", "gap_at_Γ_eV": {"r²SCAN+rVV10": 5.81, "PBE0-D3(BJ)": 7.84}}, "rates": {"25 °C": {"log10_prefactor_per_s": 14.7, "log10_rate_at_1_bar_per_s": -17.8, "its_range_over_the_methods": [-25.0, -17.8], "free_energy_of_reaction_eV": 0.4}, "400 °C": {"log10_prefactor_per_s": 13.9, "log10_rate_at_1_bar_per_s": -6.0, "its_range_over_the_methods": [-9.2, -6.0], "free_energy_of_reaction_eV": 1.11}, "900 °C": {"log10_prefactor_per_s": 13.6, "log10_rate_at_1_bar_per_s": -1.8, "its_range_over_the_methods": [-3.6, -1.8], "free_energy_of_reaction_eV": 2.0}}}, "doubts": ["Some of these results are doubtful; see the notes after them."], "notes_on_the_results": {"doubts": ["The path's stretches weren't all joined by saddles' own descents, so it may have a further hump."]}}, {"cell": 1, "atoms_M_and_X": [34, 98], "chosen_for": "a low top", "outcome": "The path has 2 saddles. On the way H rests on another atom than X. With the rest of the film held, the reacting atoms have no unstable vibration at the top, so their softest stands in for it, and any rate is rougher.", "over_the_free_gas_and_the_bare_film_eV": {"before the top": {"r²SCAN+rVV10": -0.58, "r²SCAN": -0.21, "rev-vdW-DF2": -0.49, "PBE0-D3(BJ)": -0.47}, "top": {"r²SCAN+rVV10": 0.6, "r²SCAN": 0.98, "rev-vdW-DF2": 0.66, "PBE0-D3(BJ)": 0.72}, "products": {"r²SCAN+rVV10": -0.7, "r²SCAN": -0.34, "rev-vdW-DF2": -0.63, "PBE0-D3(BJ)": -0.63}}, "barrier_eV": {"r²SCAN+rVV10": 1.18, "rev-vdW-DF2": 1.15}, "r²SCAN+rVV10": {"zero-point_energies_to_add_eV": {"before the top": 0.09, "top": 0.06, "products": 0.07}, "each_step's_start,_saddle_and_end_over_the_path's_start,_at_the_search's_settings,_eV": [[0.0, 0.79, 0.76], [0.77, 1.2, -0.05]], "bare_film": {"X's_neighbours_Å": "P 1.58, Si 1.64", "angles_at_X_from_M_degrees": [143], "distances_Å": {"M–X": 1.58}, "Bader_charges": {"M": 3.77, "X": -1.61}, "gap_at_Γ_eV": {"r²SCAN+rVV10": 5.77, "PBE0-D3(BJ)": 7.79}}, "before the top": {"distances_Å": {"M–X": 1.56, "M–Y": 3.06, "Y–H": 0.98, "X–H": 4.09}, "Bader_charges": {"M": 3.77, "X": -1.61, "Y": -1.24, "H": 0.66}, "Y's_neighbours_Å": "H 0.98, C 1.45", "other_bonds_changed": {"made": {"Si–O(Y)": 1}}, "gap_at_Γ_eV": {"r²SCAN+rVV10": 5.98, "PBE0-D3(BJ)": 8.03}}, "top": {"distances_Å": {"M–X": 2.21, "M–Y": 1.57, "Y–H": 3.18, "X–H": 1.78}, "Bader_charges": {"M": 3.77, "X": -1.54, "Y": -1.36, "H": 0.68}, "other_bonds_changed": {"made": {"O–H(H)": 1}}, "gap_at_Γ_eV": {"r²SCAN+rVV10": 5.09, "PBE0-D3(BJ)": 7.12}}, "products": {"distances_Å": {"M–X": 3.33, "M–Y": 1.56, "Y–H": 5.04, "X–H": 0.98}, "Bader_charges": {"M": 3.76, "X": -1.48, "Y": -1.37, "H": 0.68}, "Y's_neighbours_Å": "C 1.44, P 1.56", "gap_at_Γ_eV": {"r²SCAN+rVV10": 5.59, "PBE0-D3(BJ)": 7.62}}, "atoms_about_M_at_the_top_Å": "P(M) 0.00 0.00 0.00; O 0.00 -0.34 -1.50; O -0.07 1.54 0.16; O 0.74 -0.85 1.07; O(Y) -1.43 -0.46 0.45; H(H) 1.70 -0.67 0.92; O(X) 2.13 0.40 -0.44; C -2.64 0.05 -0.15; H -2.43 0.92 -0.78; Si -0.52 -1.50 -2.54; Si 0.62 2.75 1.01; H -3.09 -0.74 -0.75; H -3.31 0.35 0.66; Si 3.66 0.09 -0.59; O 2.08 3.12 0.48; O -1.87 -0.72 3.25; O 4.22 -0.44 0.85; O -3.20 -2.45 1.60; O 4.09 -1.08 -1.65; O 4.62 1.33 -1.03", "rates": {"25 °C": {"log10_prefactor_per_s": 12.6, "log10_rate_once_there_per_s": -7.4, "log10_rate_at_1_bar_per_s": -8.0, "its_range_over_the_methods": [-14.3, -8.0], "free_energy_of_reaction_eV": -0.09}, "400 °C": {"log10_prefactor_per_s": 12.3, "log10_rate_once_there_per_s": 3.5, "log10_rate_at_1_bar_per_s": -1.6, "its_range_over_the_methods": [-4.5, -1.6], "free_energy_of_reaction_eV": 0.6}, "900 °C": {"log10_prefactor_per_s": 12.3, "log10_rate_once_there_per_s": 7.2, "log10_rate_at_1_bar_per_s": 0.7, "its_range_over_the_methods": [-0.9, 0.7], "free_energy_of_reaction_eV": 1.47}}}, "doubts": ["Some of these results are doubtful; see the notes after them."], "notes_on_the_results": {"doubts": ["The path's stretches weren't all joined by saddles' own descents, so it may have a further hump."]}}, {"cell": 1, "atoms_M_and_X": [35, 92], "chosen_for": "low products", "outcome": "The path has 2 saddles. On the way H rests on another atom than X.", "over_the_free_gas_and_the_bare_film_eV": {"before the top": {"r²SCAN+rVV10": -0.18, "r²SCAN": 0.24, "rev-vdW-DF2": 0.06, "PBE0-D3(BJ)": -0.03}, "top": {"r²SCAN+rVV10": 1.38, "r²SCAN": 1.82, "rev-vdW-DF2": 1.48, "PBE0-D3(BJ)": 1.53}, "products": {"r²SCAN+rVV10": -0.93, "r²SCAN": -0.51, "rev-vdW-DF2": -0.74, "PBE0-D3(BJ)": -0.81}}, "barrier_eV": {"r²SCAN+rVV10": 1.57, "r²SCAN": 1.58, "rev-vdW-DF2": 1.42}, "r²SCAN+rVV10": {"zero-point_energies_to_add_eV": {"before the top": 0.11, "top": -0.03, "products": 0.06}, "top's_imaginary_wavenumber_with_the_rest_of_the_film_held_per_cm": 1028, "each_step's_start,_saddle_and_end_over_the_path's_start,_at_the_search's_settings,_eV": [[0.0, 1.54, 0.73], [0.64, 1.0, -0.76]], "bare_film": {"X's_neighbours_Å": "P 1.58, P 1.59", "angles_at_X_from_M_degrees": [132], "distances_Å": {"M–X": 1.59}, "Bader_charges": {"M": 3.75, "X": -1.55}, "gap_at_Γ_eV": {"r²SCAN+rVV10": 5.77, "PBE0-D3(BJ)": 7.79}}, "before the top": {"distances_Å": {"M–X": 1.59, "M–Y": 3.64, "Y–H": 0.98, "X–H": 3.39}, "Bader_charges": {"M": 3.76, "X": -1.56, "Y": -1.21, "H": 0.64}, "Y's_neighbours_Å": "H 0.98, C 1.42", "gap_at_Γ_eV": {"r²SCAN+rVV10": 4.9, "PBE0-D3(BJ)": 6.95}}, "top": {"distances_Å": {"M–X": 1.61, "M–Y": 1.94, "Y–H": 1.21, "X–H": 2.91}, "Bader_charges": {"M": 3.72, "X": -1.54, "Y": -1.26, "H": 0.63}, "gap_at_Γ_eV": {"r²SCAN+rVV10": 5.25, "PBE0-D3(BJ)": 7.26}}, "products": {"distances_Å": {"M–X": 3.73, "M–Y": 1.56, "Y–H": 3.5, "X–H": 1.03}, "Bader_charges": {"M": 3.79, "X": -1.46, "Y": -1.36, "H": 0.71}, "Y's_neighbours_Å": "C 1.46, P 1.56", "gap_at_Γ_eV": {"r²SCAN+rVV10": 5.48, "PBE0-D3(BJ)": 7.51}}, "rates": {"25 °C": {"log10_prefactor_per_s": 15.1, "log10_rate_once_there_per_s": -11.4, "log10_rate_at_1_bar_per_s": -19.3, "its_range_over_the_methods": [-26.7, -19.3], "free_energy_of_reaction_eV": -0.31}, "400 °C": {"log10_prefactor_per_s": 14.0, "log10_rate_once_there_per_s": 2.3, "log10_rate_at_1_bar_per_s": -6.5, "its_range_over_the_methods": [-9.7, -6.5], "free_energy_of_reaction_eV": 0.4}, "900 °C": {"log10_prefactor_per_s": 13.7, "log10_rate_once_there_per_s": 6.9, "log10_rate_at_1_bar_per_s": -1.8, "its_range_over_the_methods": [-3.7, -1.8], "free_energy_of_reaction_eV": 1.31}}}, "doubts": ["Some of these results are doubtful; see the notes after them."], "notes_on_the_results": {"doubts": ["The path's stretches weren't all joined by saddles' own descents, so it may have a further hump."]}}, {"cell": 2, "atoms_M_and_X": [35, 81], "chosen_for": "a low top", "outcome": "The path has 2 saddles. On the way H rests on another atom than X. The barrier counts from another minimum of the molecule's, which lies 0.10 eV under the path's start. With the rest of the film held, the reacting atoms have no unstable vibration at the top, so their softest stands in for it, and any rate is rougher. The products' lowest form is 0.42 eV under the path's own end.", "over_the_free_gas_and_the_bare_film_eV": {"before the top": {"r²SCAN+rVV10": -0.61, "r²SCAN": -0.27, "rev-vdW-DF2": -0.52, "PBE0-D3(BJ)": -0.55}, "top": {"r²SCAN+rVV10": 0.87, "r²SCAN": 1.27, "rev-vdW-DF2": 0.92, "PBE0-D3(BJ)": 1.02}, "products": {"r²SCAN+rVV10": -0.78, "r²SCAN": -0.39, "rev-vdW-DF2": -0.64, "PBE0-D3(BJ)": -0.7}}, "barrier_eV": {"r²SCAN+rVV10": 1.48, "r²SCAN": 1.54, "rev-vdW-DF2": 1.44, "PBE0-D3(BJ)": 1.57}, "r²SCAN+rVV10": {"zero-point_energies_to_add_eV": {"before the top": 0.04, "top": 0.07, "products": 0.07}, "each_step's_start,_saddle_and_end_over_the_path's_start,_at_the_search's_settings,_eV": [[0.0, 1.32, 0.57], [1.01, 1.36, 0.12]], "bare_film": {"X's_neighbours_Å": "P 1.58, Si 1.63", "angles_at_X_from_M_degrees": [137], "distances_Å": {"M–X": 1.58}, "Bader_charges": {"M": 3.76, "X": -1.59}, "gap_at_Γ_eV": {"r²SCAN+rVV10": 5.94, "PBE0-D3(BJ)": 7.93}}, "before the top": {"distances_Å": {"M–X": 1.58, "M–Y": 4.06, "Y–H": 0.97, "X–H": 3.76}, "Bader_charges": {"M": 3.76, "X": -1.59, "Y": -1.16, "H": 0.6}, "Y's_neighbours_Å": "H 0.97, C 1.43", "gap_at_Γ_eV": {"r²SCAN+rVV10": 4.88, "PBE0-D3(BJ)": 6.9}}, "top": {"distances_Å": {"M–X": 2.24, "M–Y": 1.58, "Y–H": 3.22, "X–H": 1.71}, "Bader_charges": {"M": 3.74, "X": -1.52, "Y": -1.35, "H": 0.68}, "other_bonds_changed": {"made": {"O–H(H)": 1}}, "gap_at_Γ_eV": {"r²SCAN+rVV10": 5.3, "PBE0-D3(BJ)": 7.26}}, "products": {"distances_Å": {"M–X": 3.52, "M–Y": 1.57, "Y–H": 3.09, "X–H": 0.97}, "Bader_charges": {"M": 3.74, "X": -1.47, "Y": -1.35, "H": 0.67}, "Y's_neighbours_Å": "C 1.45, P 1.57", "gap_at_Γ_eV": {"r²SCAN+rVV10": 5.74, "PBE0-D3(BJ)": 7.71}}, "atoms_about_M_at_the_top_Å": "P(M) 0.00 0.00 0.00; O 0.53 -1.35 -0.53; O 0.82 1.30 -0.20; O -0.88 -0.19 1.27; O(Y) -1.09 0.28 -1.11; H(H) 1.65 1.15 0.33; O(X) 1.77 -0.21 1.35; C -1.69 1.58 -1.08; H -2.00 1.84 -0.07; Si 1.40 -1.64 -1.90; H -1.00 2.34 -1.45; Si -1.86 -1.42 1.80; O 0.80 -0.75 -3.09; H -2.55 1.51 -1.74; Si 2.36 0.44 2.65; O 1.95 2.05 2.81; O 3.28 2.64 0.59; O 1.87 -0.30 4.04; Si 2.63 3.23 1.97; O 4.02 0.53 2.73", "rates": {"25 °C": {"log10_prefactor_per_s": 10.2, "log10_rate_once_there_per_s": -14.7, "log10_rate_at_1_bar_per_s": -14.7, "its_range_over_the_methods": [-19.4, -14.2], "free_energy_of_reaction_eV": -0.17}, "400 °C": {"log10_prefactor_per_s": 10.2, "log10_rate_once_there_per_s": -0.9, "log10_rate_at_1_bar_per_s": -3.9, "its_range_over_the_methods": [-6.8, -3.9], "free_energy_of_reaction_eV": 0.5}, "900 °C": {"log10_prefactor_per_s": 10.1, "log10_rate_once_there_per_s": 3.8, "log10_rate_at_1_bar_per_s": -0.7, "its_range_over_the_methods": [-2.4, -0.7], "free_energy_of_reaction_eV": 1.34}}}, "doubts": ["Some of these results are doubtful; see the notes after them."], "notes_on_the_results": {"doubts": ["The path's stretches weren't all joined by saddles' own descents, so it may have a further hump."]}}, {"cell": 2, "atoms_M_and_X": [36, 93], "chosen_for": "being typical", "outcome": "The path has 2 saddles. On the way H rests on another atom than X. The barrier counts from another minimum of the molecule's, which lies 0.04 eV under the path's start.", "over_the_free_gas_and_the_bare_film_eV": {"before the top": {"r²SCAN+rVV10": -0.36, "rev-vdW-DF2": -0.22, "PBE0-D3(BJ)": -0.22}, "top": {"r²SCAN+rVV10": 1.35, "r²SCAN": 1.75, "rev-vdW-DF2": 1.48, "PBE0-D3(BJ)": 1.48}, "products": {"r²SCAN+rVV10": 0.07, "r²SCAN": 0.46, "rev-vdW-DF2": 0.22, "PBE0-D3(BJ)": 0.18}}, "barrier_eV": {"r²SCAN+rVV10": 1.71, "r²SCAN": 1.71, "rev-vdW-DF2": 1.7, "PBE0-D3(BJ)": 1.7}, "r²SCAN+rVV10": {"zero-point_energies_to_add_eV": {"before the top": 0.1, "top": -0.02, "products": 0.11}, "top's_imaginary_wavenumber_with_the_rest_of_the_film_held_per_cm": 1047, "each_step's_start,_saddle_and_end_over_the_path's_start,_at_the_search's_settings,_eV": [[0.0, 1.66, 0.9], [0.99, 1.44, 0.41]], "bare_film": {"X's_neighbours_Å": "P 1.57, Si 1.64", "angles_at_X_from_M_degrees": [132], "distances_Å": {"M–X": 1.57}, "Bader_charges": {"M": 3.76, "X": -1.59}, "gap_at_Γ_eV": {"r²SCAN+rVV10": 5.94, "PBE0-D3(BJ)": 7.93}}, "before the top": {"distances_Å": {"M–X": 1.57, "M–Y": 6.2, "Y–H": 0.97, "X–H": 5.49}, "Bader_charges": {"M": 3.76, "X": -1.59, "Y": -1.2, "H": 0.64}, "Y's_neighbours_Å": "H 0.97, C 1.42", "gap_at_Γ_eV": {"r²SCAN+rVV10": 4.53, "PBE0-D3(BJ)": 6.5}}, "top": {"distances_Å": {"M–X": 1.61, "M–Y": 1.97, "Y–H": 1.22, "X–H": 3.28}, "Bader_charges": {"M": 3.73, "X": -1.59, "Y": -1.26, "H": 0.63}, "gap_at_Γ_eV": {"r²SCAN+rVV10": 4.93, "PBE0-D3(BJ)": 6.89}}, "products": {"distances_Å": {"M–X": 2.95, "M–Y": 1.56, "Y–H": 3.88, "X–H": 0.98}, "Bader_charges": {"M": 3.76, "X": -1.47, "Y": -1.37, "H": 0.66}, "Y's_neighbours_Å": "C 1.45, P 1.56", "gap_at_Γ_eV": {"r²SCAN+rVV10": 5.94, "PBE0-D3(BJ)": 7.92}}, "rates": {"25 °C": {"log10_prefactor_per_s": 13.9, "log10_rate_once_there_per_s": -14.9, "log10_rate_at_1_bar_per_s": -19.3, "its_range_over_the_methods": [-26.1, -19.3], "free_energy_of_reaction_eV": 0.74}, "400 °C": {"log10_prefactor_per_s": 12.9, "log10_rate_once_there_per_s": 0.1, "log10_rate_at_1_bar_per_s": -6.8, "its_range_over_the_methods": [-9.8, -6.8], "free_energy_of_reaction_eV": 1.48}, "900 °C": {"log10_prefactor_per_s": 12.5, "log10_rate_once_there_per_s": 5.2, "log10_rate_at_1_bar_per_s": -2.3, "its_range_over_the_methods": [-4.0, -2.3], "free_energy_of_reaction_eV": 2.42}}}, "doubts": ["Some of these results are doubtful; see the notes after them."], "notes_on_the_results": {"doubts": ["The path's stretches weren't all joined by saddles' own descents, so it may have a further hump."]}}, {"cell": 3, "atoms_M_and_X": [34, 77], "chosen_for": "being typical", "outcome": "The path has 2 saddles. On the way H rests on another atom than X. The barrier counts from another minimum of the molecule's, which lies 0.11 eV under the path's start.", "over_the_free_gas_and_the_bare_film_eV": {"before the top": {"r²SCAN+rVV10": -0.52, "r²SCAN": -0.12, "rev-vdW-DF2": -0.31, "PBE0-D3(BJ)": -0.41}, "top": {"r²SCAN+rVV10": 1.26, "r²SCAN": 1.69, "rev-vdW-DF2": 1.29, "PBE0-D3(BJ)": 1.44}, "products": {"r²SCAN+rVV10": -0.03, "r²SCAN": 0.38, "rev-vdW-DF2": 0.11, "PBE0-D3(BJ)": 0.09}}, "barrier_eV": {"r²SCAN+rVV10": 1.78, "r²SCAN": 1.81, "rev-vdW-DF2": 1.59, "PBE0-D3(BJ)": 1.85}, "r²SCAN+rVV10": {"zero-point_energies_to_add_eV": {"before the top": 0.11, "top": -0.01, "products": 0.1}, "top's_imaginary_wavenumber_with_the_rest_of_the_film_held_per_cm": 390, "each_step's_start,_saddle_and_end_over_the_path's_start,_at_the_search's_settings,_eV": [[0.0, 1.64, 1.19], [1.01, 1.39, 0.39]], "bare_film": {"X's_neighbours_Å": "P 1.56, Si 1.63", "angles_at_X_from_M_degrees": [143], "distances_Å": {"M–X": 1.56}, "Bader_charges": {"M": 3.77, "X": -1.6}, "gap_at_Γ_eV": {"r²SCAN+rVV10": 5.85, "PBE0-D3(BJ)": 7.85}}, "before the top": {"distances_Å": {"M–X": 1.56, "M–Y": 4.91, "Y–H": 0.98, "X–H": 6.73}, "Bader_charges": {"M": 3.77, "X": -1.6, "Y": -1.2, "H": 0.64}, "Y's_neighbours_Å": "H 0.98, C 1.44", "gap_at_Γ_eV": {"r²SCAN+rVV10": 5.05, "PBE0-D3(BJ)": 7.08}}, "top": {"distances_Å": {"M–X": 1.62, "M–Y": 2.05, "Y–H": 1.38, "X–H": 3.21}, "Bader_charges": {"M": 3.71, "X": -1.58, "Y": -1.23, "H": 0.65}, "other_bonds_changed": {"made": {"O–H(H)": 1}}, "gap_at_Γ_eV": {"r²SCAN+rVV10": 4.31, "PBE0-D3(BJ)": 6.29}}, "products": {"distances_Å": {"M–X": 2.96, "M–Y": 1.55, "Y–H": 3.76, "X–H": 0.99}, "Bader_charges": {"M": 3.76, "X": -1.47, "Y": -1.38, "H": 0.65}, "Y's_neighbours_Å": "C 1.44, P 1.55", "gap_at_Γ_eV": {"r²SCAN+rVV10": 5.68, "PBE0-D3(BJ)": 7.68}}, "rates": {"25 °C": {"log10_prefactor_per_s": 14.4, "log10_rate_once_there_per_s": -15.7, "log10_rate_at_1_bar_per_s": -17.9, "its_range_over_the_methods": [-25.2, -17.9], "free_energy_of_reaction_eV": 0.62}, "400 °C": {"log10_prefactor_per_s": 13.4, "log10_rate_once_there_per_s": 0.1, "log10_rate_at_1_bar_per_s": -6.2, "its_range_over_the_methods": [-9.4, -6.2], "free_energy_of_reaction_eV": 1.34}, "900 °C": {"log10_prefactor_per_s": 13.1, "log10_rate_once_there_per_s": 5.4, "log10_rate_at_1_bar_per_s": -1.9, "its_range_over_the_methods": [-3.8, -1.9], "free_energy_of_reaction_eV": 2.24}}}, "doubts": ["Some of these results are doubtful; see the notes after them."], "notes_on_the_results": {"doubts": ["The path's stretches weren't all joined by saddles' own descents, so it may have a further hump."]}}], "run_times": ["r²SCAN+rVV10 relaxation of the film alone, in VASP, 3 runs (110 atoms): 235 to 274 s each on 16 vCPUs (Intel Xeon).", "a search for the reaction's paths with the learned potential PET-MAD and D3(BJ), 9 runs (112 to 116 atoms): 3,585 to 10,779 s each on 8 vCPUs (AMD EPYC, Intel Xeon).", "a search for the reaction's paths with the learned potential PET-MAD and D3(BJ), 3 runs (113 atoms): 3,620 to 5,134 s each on 32 vCPUs (AMD EPYC).", "a search from other gases' saddles with the learned potential PET-MAD and D3(BJ), 3 runs (116 atoms): 3,719 to 4,259 s each on 8 vCPUs (AMD EPYC).", "a search for the ways between a path's saddles with the learned potential PET-MAD and D3(BJ), 3 runs (116 atoms): 1,110 to 1,302 s each on 8 vCPUs (Intel Xeon).", "r²SCAN+rVV10 search for the saddle and its two sides, in VASP, with the learned potential PET-MAD choosing the steps, 6 runs (116 atoms): 2,930 to 3,324 s each on 16 vCPUs (Intel Xeon).", "r²SCAN+rVV10 relaxation of the products, in VASP, with the learned potential PET-MAD choosing the steps, 8 runs (116 atoms): 138 to 493 s each on 16 vCPUs (AMD EPYC, Intel Xeon).", "a search for the products' other forms with the learned potential PET-MAD and D3(BJ), 6 runs (116 atoms): 329 to 447 s each on 4 vCPUs (AMD EPYC).", "r²SCAN+rVV10 relaxation of the film once the gas is taken out, in VASP, with the learned potential PET-MAD choosing the steps, 8 runs (110 atoms): 268 to 676 s each on 16 vCPUs (AMD EPYC, Intel Xeon).", "a search for the molecule's other poses with the learned potential PET-MAD and D3(BJ), 6 runs (116 atoms): 91 to 117 s each on 4 vCPUs (AMD EPYC).", "single points in r²SCAN+rVV10, then rev-vdW-DF2, then r²SCAN, then PBE0-D3(BJ), in VASP, 22 runs (6 to 116 atoms): 226 to 2,352 s each on 16 vCPUs (AMD EPYC, Intel Xeon).", "r²SCAN+rVV10 vibrations of the reacting atoms, by finite differences, in VASP, 24 runs (110 to 116 atoms): 571 to 3,406 s each on 16 vCPUs (AMD EPYC, Intel Xeon).", "r²SCAN+rVV10 single points with no spin, opposed spins and as a triplet, in VASP, 12 runs (116 atoms): 596 to 3,917 s each on 16 vCPUs (AMD EPYC, Intel Xeon).", "r²SCAN+rVV10 relaxation and vibrations of the free gas, in VASP (6 atoms): 964 s on 16 vCPUs (AMD EPYC)."]}